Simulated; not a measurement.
{"formula": "LuPS4", "space_group": "P-1", "property": "orbital make-up of the electronic states", "method": {"name": "r²SCAN+rVV10, with Löwdin's projections of the states", "program": "our DFT code", "known_error": "In our tests on 61 crystals, our DFT code and VASP agreed within 0.05 eV on a centre and 1 point on a share nine times in ten, but another choice of orbitals often changes a share by 10 to 60% of itself, and typically moves a centre by 0.1 eV, or by 0.3 for an early metal's d and 0.7 for a metal's p."}, "notes": ["Our DFT code projects the states on free atoms' orbitals, made orthogonal by Löwdin's method, and our own script averages over energy, so counts and shares are approximate.", "A shell's centre is the mean energy of the middle 80% of its filled states, over all its element's atoms, and its marks are the means around their 10% and 90% points. Its count includes its share of the bonds, so a formally empty shell has one too.", "Energies are from the valence-band top, and states are counted down to −12 eV, or −17 for Lu 5d, P 3p and S 3p. A shell may have gaps between its marks, so its centre is a mean and needn't be a level. Weight in a distant band can pull a mark far out, and the centre too.", "The shares of the highest filled and the lowest empty state are means over any states that are degenerate with them. Those within 0.3 eV can differ, since a flatter band nearby can outweigh that state.", "The rest of the states lies in shells that aren't named, such as most elements' outer s, or in no orbital, as between the atoms. Most metals' empty p shells aren't projected on, so their neighbours' counts and shares take in part of that weight.", "The d shell of Lu is wide enough to take in part of the neighbours' states, so its weight in the filled states can be too high.", "r²SCAN puts Lu's filled 4f levels too high, so their centre is too shallow.", "These states are calculated without spin–orbit coupling, which would split Lu 4f.", "The remaining notes are on the crystal's structure and ground state.", "The gap in r²SCAN+rVV10 is typically 20 to 30% too narrow, by our tests."], "values": {"filled_shells": {"Lu 5d": {"electrons_per_atom": 1.8, "centre_eV": null, "lower_mark_eV": null, "upper_mark_eV": -0.8}, "Lu 4f": {"electrons_per_atom": 14.0, "centre_eV": -3.98, "lower_mark_eV": -4.0, "upper_mark_eV": -3.9}, "P 3p": {"electrons_per_atom": 2.8, "centre_eV": null, "lower_mark_eV": null, "upper_mark_eV": -4.1}, "S 3p": {"electrons_per_atom": 4.5, "centre_eV": -2.33, "lower_mark_eV": -5.6, "upper_mark_eV": -0.6}}, "shares_within_0.3_eV_of_the_valence_band_top_percent": {"S 3p": 93, "Lu 5d": 3, "P 3p": 1, "the rest": 3}, "shares_within_0.3_eV_of_the_conduction_band_bottom_percent": {"Lu 5d": 39, "S 3p": 27, "P 3p": 2, "the rest": 32}, "shares_of_the_highest_filled_state_percent": {"S 3p": 94, "Lu 5d": 3, "the rest": 2}, "shares_of_the_lowest_empty_state_percent": {"Lu 5d": 38, "S 3p": 26, "P 3p": 1, "the rest": 35}}, "structure": {"cell": {"a": 6.314, "b": 6.496, "c": 6.778, "alpha": 86.25, "beta": 87.92, "gamma": 82.99}, "sites": [["Lu", "2i", 0.2069, 0.2049, 0.0643], ["P", "2i", 0.306, 0.7613, 0.8012], ["S", "2i", 0.0902, 0.0207, 0.7409], ["S", "2i", 0.1173, 0.5286, 0.7718], ["S", "2i", 0.3893, 0.7748, 0.0915], ["S", "2i", 0.4323, 0.2596, 0.3752]], "relaxed_in": "r²SCAN+rVV10", "starting_structure": "a calculated one from the Alexandria database"}, "ground_state": {"method": "r²SCAN+rVV10", "program": "our DFT code", "energy_above_hull_meV_per_atom": 0, "magnetic_order": "none"}, "notes_on_the_results": {"notes": ["Part of Lu 5d lies far down, among the s bands, which pull its lower mark down to −13.0 eV, and can pull its centre too, which comes out at −3.97 eV, so neither is given as a value.", "Part of P 3p lies far down, among the s bands, which pull its lower mark down to −12.9 eV, and can pull its centre too, which comes out at −7.63 eV, so neither is given as a value."]}, "run_times": {"this_property": ["Our DFT code, r²SCAN+rVV10 single point with density of states (12 atoms, 4×4×4 k-mesh, 648-point k-mesh for the density of states): 65 s on 16 vCPUs (Intel Xeon)."]}}